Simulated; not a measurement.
{"formula": "PuS2Br2", "space_group": "C2/m", "property": "relaxed structure and formation energy", "method": {"name": "r²SCAN+rVV10", "program": "dft", "known_error": "On compounds of Pa to Cm in our tests, with or without rVV10, it missed over 50 measured formation enthalpies by 0.07 to 0.08 eV per atom and 147 volumes by 2.2% on average."}, "notes": ["A learned potential took the relaxation's first steps, and DFT finished it. No distortion of lower symmetry was looked for, except any that an order of spins or orbitals brings, so the crystal may be unstable against one.", "The values with spin–orbit coupling rest on a further run, with no atom moved and the spins started along c. All the others leave it out. With Pa to Cm we haven't tested the coupling's effect on the formation energy against measurement, and it can differ much between functionals and between programs.", "The hull is built from a list of measured and predicted phases of these elements, in the same method. Most of those were relaxed by a learned potential and then loosely by DFT, which in a few left the potential's cell as it was.", "In our tests the cohesive energies of Th to Cm missed by up to 1 eV per atom.", "The density takes Pu's mass number as 244.", "A label such as S1 counts that element's sites, in the structure's order.", "Our list of phases has no other structure of this formula, so none was compared.", "A partly filled 5f shell has several states in r²SCAN, and a calculation can end in one that is up to 0.1 eV per atom above the lowest, with another gap and another ranking of the magnetic orders.", "The moments on plutonium are the spins alone, without the orbital moment, which opposes the spin and is usually as large or larger. The real moments on plutonium, and their order, may be quite different, or they may vanish. With five 5f electrons plutonium's real moment is about 1 μB at most, and with six it is zero, so a larger spin here doesn't mean a larger real moment.", "Plutonium has no stable isotope, so this crystal is radioactive.", "Its gap is called direct or indirect in the zone of the magnetic cell, which is twice as large as the crystal's primitive cell and folds its bands. r²SCAN puts the filled 5f levels of plutonium too high and the empty ones too low, so the real gap may be much wider than r²SCAN's, as it was by 1.5 to 2 eV in our tests of three dioxides.", "r²SCAN+rVV10 can choose the wrong magnetic order, or give one to a crystal that really has none."], "caution": "Some of these results are doubtful; see the notes after them.", "values": {"formation_energy_eV_per_atom": -1.384, "energy_above_hull_meV_per_atom": 22, "cohesive_energy_eV_per_atom": 3.95, "band_gap_eV": 0.67, "gap_is_direct": true, "least_direct_gap_eV": 0.67, "density_g_per_cm3": 5.3, "volume_Å3_per_atom": 29.35, "magnetic_order": "antiferromagnetic", "kind_of_order_is_decided_in_this_method": false, "net_moment_μB_per_formula_unit": 0.0, "formation_energy_with_spin_orbit_eV_per_atom": -1.388, "band_gap_with_spin_orbit_eV": 0.73, "dimensions_of_bonding": 2, "is_polar": false, "nearest_neighbours_Å": {"S–S": 2.04, "Pu–S": 2.75, "Pu–Br": 2.86}, "neighbours": {"Pu": "4 S (2 at 2.75 and 2 at 2.77 Å) and 4 Br (2 at 2.86 and 2 at 2.90 Å)", "S1": "1 S at 2.04 Å and 2 Pu at 2.75 Å", "S2": "1 S at 2.04 Å and 2 Pu at 2.77 Å", "Br": "2 Pu at 2.86 and 2.90 Å (100° apart)"}, "shortest_distances_of_other_pairs_Å": {"Pu–Pu": 3.75}, "lowest_mixture_of_other_formulas": [{"formula": "PuBr3", "space_group": "C2/m", "share_of_atoms": 0.533, "formation_energy_eV_per_atom": -1.936, "structure_is_from": "the Materials Project"}, {"formula": "Pu2S5", "space_group": "P4_2/nmc", "share_of_atoms": 0.233, "formation_energy_eV_per_atom": -1.601, "structure_is_by_analogy": true}, {"formula": "S", "share_of_atoms": 0.233}], "energy_above_that_mixture_meV_per_atom": 22}, "structure": {"cell": {"a": 7.147, "b": 12.669, "c": 6.976, "beta": 111.66}, "sites": [["Pu", "4g", 0, 0.1478, 0], ["S", "4i", 0.1169, 0, 0.3113], ["S", "4i", 0.3051, 0, 0.1516], ["Br", "8j", 0.2618, 0.3068, 0.249]], "relaxed_in": "r²SCAN+rVV10", "before_relaxation": {"source": "a calculated one from the Alexandria database", "space_group": "C2/m", "cell": {"a": 7.35, "b": 12.543, "c": 7.513, "beta": 101.3}, "sites": [["Pu", "4g", 0, 0.152, 0], ["S", "4i", 0.0669, 0, 0.2753], ["S", "4i", 0.2671, 0, 0.1233], ["Br", "8j", 0.2297, 0.3043, 0.2271]]}}, "notes_on_the_results": {"notes": ["Through its 4 S and 4 Br, Pu shares a face with 1 Pu, and edges with 2 Pu.", "The strongest bonds, judged by their lengths, form layers, and the shortest contact between those is S–S at 3.60 Å.", "The formation energy is relative to distorted δ-Pu (not its usual form, antiferromagnetic in r²SCAN+rVV10, unlike the real metal), orthorhombic S₈ and solid Br₂.", "The magnetic order is undecided, since the lowest states are too close to rank with confidence."]}, "run_times": {"relaxation_and_ground_state": ["The learned potential PET-OMat, first guess at the structure, which DFT may not use (10 atoms): 8 s on 4 vCPUs (Intel Xeon).", "r²SCAN+rVV10 single point, 6 runs (10 atoms, spin-polarised): from 33 s (40 k-points, light settings) to 2.0 min (30 k-points) on 4 vCPUs, summing to 5.8 min.", "r²SCAN+rVV10 single point, 20 runs (spin-polarised): from 16 s (10 atoms, 96 k-points, light settings) to 5.2 min (40 atoms, 16 k-points, light settings) on 16 vCPUs, summing to 23 min.", "r²SCAN+rVV10 relaxation, 5 runs (spin-polarised): from 53 s (10 atoms, 80 k-points, 2 steps) to 4.7 min (10 atoms, 60 k-points, 17 steps) on 16 vCPUs, summing to 9.5 min.", "r²SCAN+rVV10 single point with band energies, 3 runs (20 atoms, spin-polarised): from 47 s (24 k-points, bands at 11 k-points) to 93 s (80 k-points, bands at 110 k-points) on 16 vCPUs (AMD EPYC), summing to 3.5 min.", "r²SCAN+rVV10+SOC single point with band energies (20 atoms, 24 k-points, bands at 11 k-points): 5.6 min on 16 vCPUs (AMD EPYC).", "Together these used 11 vCPU-hours."]}}